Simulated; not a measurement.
{"formula": "NbMo3Mn8", "space_group": "P3m1", "property": "altermagnetism and spin splitting", "method": {"name": "r²SCAN", "program": "dft", "known_error": "Its classing of a given order agreed with a second analysis for all 137 antiferromagnets in our tests, so it is as sure as the calculated order and structure."}, "notes": ["The remaining notes are on the crystal's structure and ground state.", "r²SCAN can give a metal moments that are too large, or that the real one lacks, and can choose the wrong order."], "caution": "The crystal's structure or ground state is in some doubt; see the notes after the results.", "values": {"is_altermagnet": false, "largest_spin_moment_within_a_sphere_μB": 2.94}, "structure": {"cell": {"a": 4.95, "c": 7.865}, "sites": [["Nb", "1a", 0, 0, 0], ["Mo", "1a", 0, 0, 0.359], ["Mo", "1b", "1/3", "2/3", 0.5004], ["Mo", "1b", "1/3", "2/3", 0.8508], ["Mn", "1c", "2/3", "1/3", 0.4279], ["Mn", "1c", "2/3", "1/3", 0.9275], ["Mn", "3d", 0.4936, 0.5064, 0.1804], ["Mn", "3d", 0.8396, 0.1604, 0.6757]], "relaxed_in": "r²SCAN", "starting_structure": "a calculated one from the Alexandria database"}, "ground_state": {"method": "r²SCAN", "program": "dft", "energy_above_hull_meV_per_atom": 86, "magnetic_order": "antiferromagnetic"}, "notes_on_the_results": {"notes": ["In the calculated order, spins are opposed in 2/3 of the Mn3–Mn3 pairs at 2.38 Å and in 2/3 of the Mn4–Mn4 pairs at 2.38 Å. An element's sites are numbered as they come in the structure. The real crystal's pattern can be another.", "It isn't an altermagnet, since a translation takes one spin's atoms to the other's, which makes the two spins' bands the same at every k-point. None of the orders that were searched is one.", "The remaining notes are on the crystal's structure and ground state.", "A non-collinear magnetic order, of which none was calculated, is likely to be lower.", "In its magnetic order, a distortion strains the crystal by up to 1.0% and shifts atoms by up to 0.07 Å, which is averaged out in the structure that is given."]}}